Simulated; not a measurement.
{"formula": "AgAuTe2Se2", "space_group": "P2/c", "property": "orbital make-up of the electronic states", "method": {"name": "r²SCAN+rVV10, with Löwdin's projections of the states", "program": "our DFT code", "known_error": "In our tests on 61 crystals, our DFT code and VASP agreed within 0.05 eV on a centre and 1 point on a share nine times in ten, but another choice of orbitals often changes a share by 10 to 60% of itself, and typically moves a centre by 0.1 eV, or by 0.3 for an early metal's d and 0.7 for a metal's p."}, "notes": ["Our DFT code projects the states on free atoms' orbitals, made orthogonal by Löwdin's method, and our own script averages over energy, so counts and shares are approximate.", "A shell's centre is the mean energy of the middle 80% of its filled states, over all its element's atoms, and its marks are the means around their 10% and 90% points. Its count includes its share of the bonds, so a formally empty shell has one too.", "Energies are from the Fermi level, and states are counted down to −12 eV, or −17 for Te 5s, Te 5p and Se 4p. A shell may have gaps between its marks, so its centre is a mean and needn't be a level. Weight in a distant band can pull a mark far out, and the centre too.", "Densities of states are of both spins, and are converged to about 5%, except beside narrow peaks and in dips. Those at the Fermi level are averaged over about 0.1 eV, so beside a steep edge they take in its tail.", "The rest of the states lies in shells that aren't named, such as most elements' outer s, or in no orbital, as between the atoms. Most metals' empty p shells aren't projected on, so their neighbours' counts and shares take in part of that weight.", "These states are calculated without spin–orbit coupling, which would split Au 5d, Se 4p and Te 5p.", "The remaining notes are on the crystal's structure and ground state.", "r²SCAN+rVV10 puts Cu's and Ag's filled d levels too high, so such a compound's gap is typically 0.6 to 1.1 eV too narrow, and can close."], "values": {"filled_shells": {"Ag 4d": {"electrons_per_atom": 9.8, "centre_eV": -4.22, "lower_mark_eV": -5.2, "upper_mark_eV": -2.8}, "Au 5d": {"electrons_per_atom": 9.5, "centre_eV": -5.14, "lower_mark_eV": -6.4, "upper_mark_eV": -3.5}, "Te 5s": {"electrons_per_atom": 1.9, "centre_eV": -11.54, "lower_mark_eV": -14.0, "upper_mark_eV": -6.5}, "Te 5p": {"electrons_per_atom": 4.1, "centre_eV": -3.34, "lower_mark_eV": -6.5, "upper_mark_eV": -0.8}, "Se 4p": {"electrons_per_atom": 4.4, "centre_eV": -3.57, "lower_mark_eV": -6.5, "upper_mark_eV": -1.1}}, "states_at_the_fermi_level_per_eV_per_atom": 0.05, "mean_states_per_eV_per_atom_in_ranges_from_the_fermi_level": {"−1.5 to 0 eV": 0.47, "−0.3 to 0 eV": 0.079, "0 to 0.3 eV": 0.085, "0 to 1.5 eV": 0.35}, "shares_at_the_fermi_level_percent": {"Te 5p": 41, "Se 4p": 34, "Au 5d": 8, "Ag 4d": 7, "Te 5s": 1, "the rest": 8}, "states_at_the_fermi_level_per_eV_per_atom_of_its_element": {"Ag 4d": 0.02, "Au 5d": 0.024, "Te 5s": 0.001, "Te 5p": 0.062, "Se 4p": 0.052}}, "structure": {"cell": {"a": 8.644, "b": 4.363, "c": 9.745, "beta": 122.68}, "sites": [["Ag", "2e", 0, -0.017, 0.25], ["Au", "2b", 0.5, 0.5, 0], ["Te", "4g", 0.3008, 0.0985, 0.5528], ["Se", "4g", 0.2153, 0.4516, 0.7176]], "relaxed_in": "r²SCAN+rVV10", "starting_structure": "a calculated one, made by putting other elements into a structure from the Materials Project or the Crystallography Open Database and relaxing it with the learned potential PET-OMat"}, "ground_state": {"method": "r²SCAN+rVV10", "program": "our DFT code", "energy_above_hull_meV_per_atom": 32, "magnetic_order": "none"}, "notes_on_the_results": {"notes": ["Within 1.5 eV of the Fermi level the density of states, per eV and atom and averaged over about 0.1 eV, is highest (0.73) at −1.10 eV. Within 1.5 eV of the Fermi level it is lowest (0.043) at +0.05 eV."]}, "run_times": {"this_property": ["Our DFT code, r²SCAN+rVV10 single point with density of states (12 atoms, 200 k-points, 1,080-point k-mesh for the density of states): 61 s on 16 vCPUs (AMD EPYC)."]}}